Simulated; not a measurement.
{"formula": "Sc2ZrSb3", "space_group": "I4/mmm", "property": "orbital make-up of the electronic states", "method": {"name": "r²SCAN+rVV10, with Löwdin's projections of the states", "program": "our DFT code", "known_error": "In our tests on 61 crystals, our DFT code and VASP agreed within 0.05 eV on a centre and 1 point on a share nine times in ten, but another choice of orbitals often changes a share by 10 to 60% of itself, and typically moves a centre by 0.1 eV, or by 0.3 for an early metal's d and 0.7 for a metal's p."}, "notes": ["Our DFT code projects the states on free atoms' orbitals, made orthogonal by Löwdin's method, and our own script averages over energy, so counts and shares are approximate.", "A shell's centre is the mean energy of the middle 80% of its filled states, over all its element's atoms, and its marks are the means around their 10% and 90% points. Its count includes its share of the bonds, so a formally empty shell has one too.", "Energies are from the Fermi level, and states are counted down to −17 eV. A shell may have gaps between its marks, so its centre is a mean and needn't be a level. Weight in a distant band can pull a mark far out, and the centre too.", "Densities of states are of both spins, and are converged to about 5%, except beside narrow peaks and in dips. Those at the Fermi level are averaged over about 0.1 eV, so beside a steep edge they take in its tail.", "The rest of the states lies in shells that aren't named, such as most elements' outer s, or in no orbital, as between the atoms. Most metals' empty p shells aren't projected on, so their neighbours' counts and shares take in part of that weight.", "The d shell of Sc is wide enough to take in part of the neighbours' states, so its weight in the filled states and at the Fermi level can be too high.", "These states are calculated without spin–orbit coupling, which would split Sb 5p."], "values": {"filled_shells": {"Sc 3d": {"electrons_per_atom": 1.9, "centre_eV": -2.55, "lower_mark_eV": null, "upper_mark_eV": -0.8}, "Zr 4d": {"electrons_per_atom": 3.0, "centre_eV": -2.88, "lower_mark_eV": null, "upper_mark_eV": -0.6}, "Sb 5s": {"electrons_per_atom": 1.6, "centre_eV": -9.91, "lower_mark_eV": -10.7, "upper_mark_eV": -8.6}, "Sb 5p": {"electrons_per_atom": 3.9, "centre_eV": -3.11, "lower_mark_eV": -4.7, "upper_mark_eV": -1.7}}, "states_at_the_fermi_level_per_eV_per_atom": 0.35, "mean_states_per_eV_per_atom_in_ranges_from_the_fermi_level": {"−1.5 to 0 eV": 0.22, "−0.3 to 0 eV": 0.3, "0 to 0.3 eV": 0.44, "0 to 1.5 eV": 0.93}, "shares_at_the_fermi_level_percent": {"Zr 4d": 41, "Sc 3d": 37, "Sb 5p": 15, "Sb 5s": 1, "the rest": 6}, "states_at_the_fermi_level_per_eV_per_atom_of_its_element": {"Sc 3d": 0.39, "Zr 4d": 0.86, "Sb 5s": 0.005, "Sb 5p": 0.11}}, "structure": {"cell": {"a": 4.132, "c": 17.512}, "sites": [["Sc", "4e", 0, 0, 0.3333], ["Zr", "2a", 0, 0, 0], ["Sb", "2b", 0, 0, 0.5], ["Sb", "4e", 0, 0, 0.1668]], "relaxed_in": "r²SCAN+rVV10", "starting_structure": "a calculated one from the Alexandria database"}, "ground_state": {"method": "r²SCAN+rVV10", "program": "our DFT code", "energy_above_hull_meV_per_atom": 33, "magnetic_order": "none"}, "notes_on_the_results": {"notes": ["Part of Sc 3d lies far down, among the s bands, which pull its lower mark down to −6.6 eV, so that isn't given as a value.", "Part of Zr 4d lies far down, among the s bands, which pull its lower mark down to −6.9 eV, so that isn't given as a value.", "Within 1.5 eV of the Fermi level the density of states, per eV and atom and averaged over about 0.1 eV, is highest (1.94) at the upper end of that range. Within 1.5 eV of the Fermi level it is lowest (0.14) at −0.80 eV."]}, "run_times": {"this_property": ["Our DFT code, r²SCAN+rVV10 single point with density of states (6 atoms, 9×9×9 k-mesh, 16×16×16 k-mesh for the density of states): 17 s on 16 vCPUs (AMD EPYC)."]}}